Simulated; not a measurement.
{"title": "A matched pair for the selective deposition of Ru: RuCp₂, with no inhibitor, on F-covered TiN and on SiO₂", "precursor": "RuCp₂ [bis(cyclopentadienyl)ruthenium]", "co-reactant": "H₂ [hydrogen]", "series": ["Selective deposition: RuCp₂ [bis(cyclopentadienyl)ruthenium], with no inhibitor, on two surfaces. The first is each member in turn, and the second is amorphous SiO₂ with 4.1 OH per nm²", "Selective deposition: each precursor, with no inhibitor, on two surfaces. The first is TiN(111), with a full layer of F in the places of the next N, and the second is amorphous SiO₂ with 4.1 OH per nm²"], "method": "Plane-wave PAW DFT, on periodic slabs. Learned potentials quenched any glass and proposed the poses and paths, and r²SCAN+rVV10 refined the lowest, so it gives the structures, bond lengths and charges. The other functionals' energies are single points on those structures, with hybrids only where the slab has a gap. A lower pose or path may exist, and only a few sorts of first reaction were searched.", "known_errors": "Such calculations failed our test of whether they predict a measured selectivity. A kinetic rule, which we fixed beforehand, turned their energies into a call of growth on one surface, on the other, or with no selectivity. It was right for 22 of 50 published cases (44%), where always saying “no selectivity” is right for 25. Of the 25 selective cases it got 6 and had 3 backwards, and it called 9 of the other 25 selective. Where all the functionals agreed it was right for 19 of 38. On 24 further cases it got 11, as does that same guess. This tests the slabs, the energies and that rule together, and says nothing of any one energy's accuracy. The simpler comparisons of rates that are given here weren't tested themselves, and neither they nor the methods' agreement should be read as a forecast of whether or where a film grows. Each surface is one small, ideal patch, which is taken to stay as it is. A rate is that of the most reactive site that was found, however scarce, so a face with few such sites can seem as reactive as one with many. Steps, grain boundaries, dirt, later reactions, the precursor's decomposition in the gas and the growth of nuclei are left out, so a ratio of first steps' rates isn't a film's selectivity. This method's transition states missed our check against measurements: r²SCAN+rVV10 put 18 of 19, mostly of small molecules on silicon and metals, lower against the gas than experiments do, and was off by 0.38 eV on average (76% of their mean size, or 3.7 decades in a rate at 250 °C), and rev-vdW-DF2 by 0.30 eV (59%). A second check judged r²SCAN+rVV10's mean errors by pass marks that we fixed beforehand. Its measurements are mostly of small molecules, and its desorptions mostly of weakly bound ones, near 200 K. The 55 free-energy barriers to desorption from metals were 22% off, mostly too high, which passes, but is no better than guessing one value for all (rev-vdW-DF2 was 30% off, mostly too low, and misses). Without Au and Ag r²SCAN+rVV10's error is 32%, which would miss. The 31 on bare oxides and graphite were 18% off, which passes (rev-vdW-DF2 was 29% off, and misses). The 20 prefactors of desorption were 1.5 decades off, mostly too high, which only just passes, but is no better than guessing one value for all. The 16 free-energy barriers to a first reaction on metals were 26% off, mostly too low, which misses (rev-vdW-DF2 was 26% off, mostly too low, and misses). The 14 free-energy barriers to a layer's decomposition on metals were 51% off, mostly too high, which misses, and is no better than guessing one value for all (rev-vdW-DF2 was 50% off, and misses). The worst was four times too high, in a perfect layer that left its fragments no free site, and 3 more layers gave no value. The 10 chances that a precursor reacts at a collision were 4.2 decades off, too high in 8, which misses, and is no better than guessing one value for all (rev-vdW-DF2 was 4.0 decades off, too high in 8, and misses). About half of those references are our estimates from the dose that saturates a face, whereas the calculation is for its best site. The 12 chances that H₂ or CH₄ reacts at a collision with a metal were 1.6 decades off, too high in 12, which passes (rev-vdW-DF2 was 1.0 decades off, too high in 10, and passes). The 43 full layers' densities were 27% off, which misses. On metals the outcome was right for 42 of 43 molecules that react on heating, and 18 of 27 that leave whole, which misses. Another 5 of its slowest cases hadn't ended. No rate was checked for a precursor of Mo, Ru or Hf, on a native oxide, or for any precursor on a layer. The SiO₂ slab isn't in its lowest form. The values here count from the slab as it was prepared, unless they say otherwise.", "definitions": "Energies are electronic ones, in eV, with no zero-point term. A binding energy, a top and a reaction energy count from the surface and the molecule apart, and are negative where they lie lower. A reaction's top is its highest saddle, or what stands in for one, and its products may lie higher still. Its barrier is that top above the whole molecule's bound state, as it's given. No barrier was searched between that state and the gas or a path's start, so the desorption barrier is taken as the binding's size. A reaction's values are those of the site where its path was followed, and its product may lie lower at another. A table of the fastest reaction's rates takes each method's own fastest at each temperature. A star marks what is bound to the surface, and ·H a molecule or ligand that has taken up a hydrogen.", "rates": {"about": "Rates are by transition-state theory, from each named method's energies on r²SCAN+rVV10's structures, with a value for each temperature. The spread is the range of the methods' logarithms. rev-vdW-DF2 and optB88-vdW are close kin, so their agreement shows little. Gases are ideal, with their translation, rigid rotation, symmetry number and spin. Calculated vibrations are r²SCAN+rVV10's harmonic ones, of the whole molecule and of the surface's light atoms that it engages. A small imaginary one counts as real, and any under 50 cm⁻¹ is raised to that. Every site is taken to cover 0.2 nm², to match the calculated one, to ignore its neighbours and to trap each molecule that strikes it while it's empty. Desorption follows from that by detailed balance. “At once” marks a constant over kT/h, about 10¹³ s⁻¹, where this theory fails and no spread is given. A reaction's rate is how fast an unreacted site is converted for good, if that were its only reaction. A product can fall back until its by-product leaves, or until a further step uses it up, which is assumed to take a second. Only the time that a site spends unreacted is counted, so a rate can exceed that step's. The rate includes the wait for a molecule, so it can't exceed the collisions, and methods that all reach that limit may still differ on the barrier. Tunnelling, other conformers and a weakly bound molecule's free gliding are left out, so the spread isn't the whole error. These are single steps on an ideal face, and not rates of growth.", "celsius": [150, 250, 350], "pressures_Pa": {"precursor": 10, "co-reactant": 100}}, "surfaces": {"F-covered TiN": {"is": "TiN(111), with a full layer of F in the places of the next N", "note": "The full, ordered layer is an idealised ending.", "work_function_eV": {"r²SCAN+rVV10": 4.31}}, "SiO₂": {"is": "amorphous SiO₂ with 4.1 OH per nm²", "note": "This is one patch of 1.5 nm² of one glass, whose sites differ from each other and from other patches'. It has strained small rings, and hollows about 5 Å deep.", "slab's_band_edges_from_the_vacuum_eV": {"r²SCAN+rVV10": {"highest_filled": -8.15, "lowest_empty": -1.93}, "HSE06-D3(BJ)": {"highest_filled": -9.09, "lowest_empty": -1.75}}}}, "precursor_on_the_clean_surfaces": {"F-covered TiN": {"cell": "0.93 nm², 108 atoms before the gas, 3×3 k-points and 570 eV", "whole_molecule": {"shortest_distances_Å": {"its H to the face's F": 2.44}, "bader_charge_of_the_bound_molecule_e": 0.02, "binding_energy_eV": {"r²SCAN+rVV10": -0.5, "rev-vdW-DF2": -0.39, "optB88-vdW": -0.58, "spread": "0.19 eV (38%)"}, "vibrations": "calculated", "desorption": {"log10_prefactor_per_second_at_250_C": 16.0, "log10_rate_constant_per_second": {"r²SCAN+rVV10": [11.4, 12.3, 12.9], "rev-vdW-DF2": [12.6, "at once", "at once"], "optB88-vdW": [10.4, 11.5, 12.2], "spread": [2.2, null, null]}}}, "reactions": "None was found, of the sorts that are searched."}}, "co_reactant_on_the_clean_surface": {"F-covered TiN": {"cell": "0.93 nm², 108 atoms before the gas, 3×3 k-points and 570 eV", "whole_molecule": {"shortest_distances_Å": {"its H to the face's F": 2.83}, "bader_charge_of_the_bound_molecule_e": 0.01, "binding_energy_eV": {"r²SCAN+rVV10": -0.04, "rev-vdW-DF2": -0.05, "optB88-vdW": -0.07, "spread": "0.03 eV"}, "vibrations": "calculated", "desorption": {"log10_prefactor_per_second_at_250_C": 11.3, "log10_rate_constant_per_second": {"r²SCAN+rVV10": [11.9, 11.8, 11.7], "rev-vdW-DF2": [11.9, 11.8, 11.7], "optB88-vdW": [11.6, 11.6, 11.5], "spread": [0.3, 0.2, 0.2]}}}, "fastest_reaction_by_r²SCAN+rVV10_at_250_C": {"equation": "F* + H₂ → H* + HF", "sort": "condensation of its H–H with the face's F", "lengths_at_its_top_Å": {"H–H, parting": 0.93, "H–F, forming": 1.21, "H–Ti, forming": 2.0}, "barrier_eV": {"r²SCAN+rVV10": 1.8, "rev-vdW-DF2": 1.88, "optB88-vdW": 1.95, "spread": "0.15 eV (8%)"}, "top_eV": {"r²SCAN+rVV10": 1.75, "rev-vdW-DF2": 1.84, "optB88-vdW": 1.88, "spread": "0.13 eV (7%)"}, "reaction_energy_with_the_by_product_in_the_gas_eV": {"r²SCAN+rVV10": 1.61, "rev-vdW-DF2": 1.5, "optB88-vdW": 1.61, "spread": "0.11 eV (7%)"}, "desorption_barrier_of_the_by_product_eV": "The products lie under 0.1 eV higher apart than where the path ended, which may be a strained state.", "vibrations": "calculated", "log10_prefactor_per_second_at_250_C": 8.8}, "log10_rate_of_the_fastest_reaction_per_site_per_second": {"r²SCAN+rVV10": [-17.8, -13.8, -11.0], "rev-vdW-DF2": [-18.8, -14.5, -11.6], "optB88-vdW": [-19.4, -15.0, -12.0], "spread": [1.6, 1.2, 1.0]}}}, "co_reactant_on_what_the_precursor_leaves_at_250_C": {"SiO₂": {"the_fragment": "It's the product of O–H* + RuCp₂ → O–Ru(C₅H₅)* + CpH. The fragment is taken as given. An atom that is called the face's may be the fragment's.", "cell": "1.45 nm², 111 atoms before the gas, 1×1 k-points and 540 eV", "whole_molecule": {"shortest_distances_Å": {"its H to the face's Ru": 1.76}, "its_most_stretched_bond": "H–H, by 13%", "bader_charge_of_the_bound_molecule_e": -0.02, "binding_energy_eV": {"r²SCAN+rVV10": -0.39, "rev-vdW-DF2": -0.32, "optB88-vdW": -0.32, "HSE06-D3(BJ)": -0.38, "ωB97M-V": -0.4, "spread": "0.08 eV (21%)"}, "vibrations": "calculated", "desorption": {"log10_prefactor_per_second_at_250_C": 15.2, "log10_rate_constant_per_second": {"r²SCAN+rVV10": [11.8, 12.4, 12.9], "rev-vdW-DF2": [12.6, "at once", "at once"], "optB88-vdW": [12.6, "at once", "at once"], "HSE06-D3(BJ)": [11.9, 12.5, 13.0], "ωB97M-V": [11.7, 12.3, 12.8], "spread": [0.9, null, null]}}}, "fastest_reaction_by_r²SCAN+rVV10_at_250_C": {"equation": "Ru(C₅H₅)* + H₂ → RuH* + CpH", "doubts": ["Some of these results are doubtful; see the notes after them."], "sort": "transfer of its hydrogen to the fragment's C₅H₅", "lengths_at_its_top_Å": {"H–H, parting": 3.1, "H–C, forming": 1.1, "Ru–H, forming": 1.58}, "barrier_eV": {"r²SCAN+rVV10": 1.33, "rev-vdW-DF2": 1.29, "optB88-vdW": 1.24, "HSE06-D3(BJ)": 1.42, "ωB97M-V": 1.52, "spread": "0.28 eV (21%)"}, "top_eV": {"r²SCAN+rVV10": 0.94, "rev-vdW-DF2": 0.97, "optB88-vdW": 0.92, "HSE06-D3(BJ)": 1.04, "ωB97M-V": 1.13, "spread": "0.21 eV (22%)"}, "reaction_energy_with_the_by_product_in_the_gas_eV": {"r²SCAN+rVV10": 4.0, "rev-vdW-DF2": 4.14, "optB88-vdW": 4.1, "HSE06-D3(BJ)": 3.87, "ωB97M-V": 3.74, "spread": "0.40 eV (10%)"}, "the_same_with_the_product_settled_to_a_lower_form_which_the_rates_do_not_use_eV": {"r²SCAN+rVV10": 2.6, "rev-vdW-DF2": 2.95, "optB88-vdW": 2.92, "HSE06-D3(BJ)": 2.49, "ωB97M-V": 2.49, "spread": "0.46 eV (18%)"}, "desorption_barrier_of_the_by_product_eV": {"r²SCAN+rVV10": 4.0, "rev-vdW-DF2": 4.05, "optB88-vdW": 4.04, "HSE06-D3(BJ)": 3.75, "ωB97M-V": 3.51, "spread": "0.54 eV (14%)"}, "vibrations": "calculated", "log10_prefactor_per_second_at_250_C": 12.4, "notes_on_the_results": {"doubts": ["By r²SCAN+rVV10 at 250 °C its product mostly falls back, so its rate rests on the assumed further step, and would be higher if that is quicker.", "Another proposed path, which might be lower, came to nothing in DFT."]}}, "log10_rate_of_the_fastest_reaction_per_site_per_second": {"r²SCAN+rVV10": [-12.3, -11.9, -11.7], "rev-vdW-DF2": [-13.2, -12.7, -12.3], "optB88-vdW": [-12.9, -12.4, -12.1], "HSE06-D3(BJ)": [-13.6, -12.9, -12.5], "ωB97M-V": [-15.0, -14.1, -13.5], "spread": [2.7, 2.2, 1.8]}, "other_reactions": [{"equation": "Ru(C₅H₅)* + H₂ → RuH(C₅H₅)* + H*, with that H on an atom that held the fragment", "r²SCAN+rVV10": {"top_eV": 0.51, "reaction_energy_eV": 0.4}, "notes_on_the_results": {"doubts": ["At 250 °C its product mostly falls back."]}}]}}, "comparison": {"about": "These are calculated steps on ideal slabs, and no forecast of whether or where a film grows, even where the methods agree. A rule that we built on such steps called 22 of 50 published cases of selective deposition rightly (44%), where always saying “no selectivity” gets 25. What follows comes from the same states as the rates above. The precursor's uptake is how often an empty site gains it for at least a second. Where the bound molecule stays that long, every collision is assumed to count, less any that a calculated saddle before that state turns back. Otherwise it's the collisions times the chance of its likeliest reaction that leaves its central atom there. It has a range where a product can fall back or carry that atom off, or where the whole molecule, if it ignored its neighbours, would fill most sites but leaves within a second, as the further step that uses that state up takes a second or no time. Where r²SCAN+rVV10 has a by-product leave within that second, its calculated exit is the further step, and gives no range.", "at_250_C": "By r²SCAN+rVV10, on F-covered TiN the precursor soon desorbs, and has no reaction, as far as our few DFT runs show, that leaves its central atom there. On SiO₂ the precursor is taken up by reacting (O–H* + RuCp₂ → O–Ru(C₅H₅)* + CpH), at under 10^-10 s⁻¹."}, "run_times": {"about": "Measured hours of all the calculations that this pair draws on, most of which other records share. A card is a GPU.", "programs": ["dft", "dft", "PET-MAD-S 1.6.0", "simple-dftd3 1.7"], "r²SCAN+rVV10": {"core_hours": 419.62}, "rev-vdW-DF2": {"core_hours": 17.18}, "optB88-vdW": {"core_hours": 19.96}, "HSE06-D3(BJ)": {"core_hours": 29.04, "card_hours": 0.06}, "ωB97M-V": {"core_hours": 95.82, "card_hours": 0.15}, "searches, and other runs": {"core_hours": 189.54, "card_hours": 0.11}}}